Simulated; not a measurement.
{"formula": "FeAs4", "space_group": "C2/m", "property": "Seebeck coefficient against doping and temperature", "of": {"carriers": "electrons"}, "method": {"name": "Boltzmann equation at a constant relaxation time, on HSE06's bands with spin–orbit coupling", "program": "The DFT code and BoltzTraP2 26.3.1", "known_error": "In our tests on 16 doped crystals with gaps under 1 eV in r²SCAN, it missed 66 measured coefficients by 20 μV/K in the median, and nine in ten by under 70. Our tests had bands that were fitted to HSE06's levels at fewer k-points."}, "notes": ["Each mass is that of one parabolic band with as many electrons and the same conductivity or Seebeck coefficient. Those are of the electrons alone, and count the undoped crystal's own among them.", "The values without an axis are for grains of all orientations side by side. In so low a symmetry the axes are the conductivity's principal ones, which are found anew at each doping and temperature.", "While one sign of carrier conducts, the coefficient depends on how the relaxation time changes with energy, and not on its length. The second set of values has scattering in proportion to the density of states, which in doped crystals missed measurements by more, nearly always falling short, and sometimes had the wrong sign.", "The highest power factor is sought among the dopings of 10¹⁷ to 10²¹ per cm³ that give the coefficient the carriers' own sign, and leave the Fermi level within 0.5 eV of the gap.", "Doping only moves the Fermi level in the static crystal's bands, which is crude at 10²¹ per cm³. Phonon drag and polarons are left out, and whether the crystal can be so doped or so heated isn't calculated.", "The remaining notes are on the crystal's structure and ground state.", "r²SCAN puts the magnetic metals Cr, Fe and Co too low in energy beside many of their compounds, so one that has been made can seem unstable, most of all where that element is among its competing phases."], "caution": "Some of these results are doubtful; see the notes after them.", "structure": {"cell": {"a": 10.292, "b": 3.753, "c": 4.955, "beta": 108.92}, "sites": [["Fe", "2a", 0, 0, 0], ["As", "4i", 0.2209, 0, 0.323], ["As", "4i", 0.4419, 0, 0.2364]], "relaxed_in": "r²SCAN", "starting_structure": "a calculated one, made by putting other elements into a structure from the Materials Project or the Crystallography Open Database and relaxing it with the learned potential PET-OMat"}, "values": {"net_doping_per_cm3": [1e+18, 1e+19, 1e+20, 1e+21], "seebeck_coefficient_microvolt_per_K": {"300 K": [-428, -253, -126, -36], "600 K": [-574, -384, -207, -76], "900 K": [-245, -441, -266, -114]}, "seebeck_coefficient_with_scattering_by_density_of_states_microvolt_per_K": {"300 K": [-304, -128, -49, -8], "600 K": [-437, -253, -108, -17], "900 K": [-4, -311, -161, -36]}, "seebeck_coefficient_by_axis_microvolt_per_K": {"best conducting": {"300 K": [-438, -263, -133, -38], "600 K": [-585, -395, -216, -75], "900 K": [-224, -447, -271, -108]}, "second": {"300 K": [-424, -248, -115, -24], "600 K": [-560, -366, -188, -65], "900 K": [-458, -432, -248, -114]}, "third": {"300 K": [-380, -205, -93, -44], "600 K": [-520, -338, -177, -119], "900 K": [15, -414, -270, -179]}}, "conductivity_over_relaxation_time_1e18_per_ohm_m_s": {"300 K": [0.1, 1.0, 10, 75], "600 K": [0.096, 0.95, 9.2, 71], "900 K": [0.19, 0.86, 8.2, 65]}, "conductivity_over_relaxation_time_by_axis_1e18_per_ohm_m_s": {"best conducting": {"300 K": [0.19, 1.9, 20, 180], "600 K": [0.2, 1.9, 19, 160], "900 K": [0.43, 1.8, 18, 140]}, "second": {"300 K": [0.085, 0.84, 7.8, 40], "600 K": [0.072, 0.72, 6.6, 39], "900 K": [0.1, 0.59, 5.4, 37]}, "third": {"300 K": [0.034, 0.31, 2.0, 9.6], "600 K": [0.021, 0.2, 1.6, 11], "900 K": [0.053, 0.16, 1.4, 12]}}, "undoped_seebeck_coefficient_microvolt_per_K": {"300 K": 61, "600 K": 3, "900 K": -6}, "undoped_seebeck_coefficient_with_scattering_by_density_of_states_microvolt_per_K": {"300 K": -133, "600 K": 171, "900 K": 189}, "undoped_seebeck_coefficient_by_axis_microvolt_per_K": {"best conducting": {"300 K": 232, "600 K": 61, "900 K": 19}, "second": {"300 K": -548, "600 K": -518, "900 K": -326}, "third": {"300 K": -155, "600 K": 280, "900 K": 230}}, "undoped_conductivity_over_relaxation_time_1e18_per_ohm_m_s": {"300 K": 4.9e-06, "600 K": 0.01, "900 K": 0.18}, "undoped_conductivity_over_relaxation_time_by_axis_1e18_per_ohm_m_s": {"best conducting": {"300 K": 1.1e-05, "600 K": 0.023, "900 K": 0.4}, "second": {"300 K": 2.3e-06, "600 K": 0.0045, "900 K": 0.076}, "third": {"300 K": 2e-06, "600 K": 0.0037, "900 K": 0.06}}, "undoped_carriers_of_each_sign_per_cm3": {"300 K": 23000000000000.0, "600 K": 5.1e+16, "900 K": 9.9e+17}, "fermi_level_above_the_conduction_band_bottom_eV": {"300 K": [-0.04, 0.02, 0.12, 0.34], "600 K": [-0.18, -0.05, 0.09, 0.32], "900 K": [-0.31, -0.16, 0.03, 0.29]}, "conductivity_mass_in_electron_masses": {"300 K": [0.27, 0.27, 0.28, 0.37], "600 K": [0.29, 0.3, 0.31, 0.4], "900 K": [0.33, 0.33, 0.35, 0.44]}, "seebeck_mass_in_electron_masses": {"300 K": [0.6, 0.7, 1.0, 1.2], "600 K": [0.97, 0.99, 1.1, 1.3], "900 K": [1.1, 1.1, 1.2, 1.4]}, "highest_power_factor_over_relaxation_time_1e10_W_per_m_K2_s": {"300 K": 17, "600 K": 48, "900 K": 85}, "doping_at_that_power_factor_per_cm3": {"300 K": 2e+20, "600 K": 3e+20, "900 K": 7e+20}, "seebeck_coefficient_at_that_power_factor_microvolt_per_K": {"300 K": -100, "600 K": -131, "900 K": -134}, "gap_of_these_bands_eV": 0.66}, "ground_state": {"method": "r²SCAN", "program": "dft", "energy_above_hull_meV_per_atom": 12, "magnetic_order": "none"}, "notes_on_the_results": {"notes": ["HSE06's levels were calculated at every k-point. A rough fit to them, from r²SCAN's bands, served only to choose the first of those k-points.", "The bands have a gap of 0.66 eV, against a gap of 0.22 eV in r²SCAN with spin–orbit coupling. HSE06 was made self-consistent on a thin k-mesh, which can widen a narrow gap by about 0.05 eV.", "Within 0.3 eV of their bottom, the conduction bands have minima at the zone-boundary point k = (0, 0, 0.5) (one valley), at a point near k = (1.04, 0, −0.24) (2 valleys, 0.06 eV higher) and at Γ (one valley, 0.10 eV higher). Here k is in the reciprocal axes of the conventional cell. Valleys with a barrier of under 15 meV between them count as one. Where two bands cross, the interpolation can make the crossing look like a valley.", "The sums count the calculated bands' states within 1.2 eV of the band edges, with BoltzTraP2's limit on the Fermi function's argument (fd._FD_XMAX) set to 60. For the second set, our script finds the mean squared velocity at each energy in bins of 0.005 meV, on up to eight randomly shifted k-meshes.", "BoltzTraP2 interpolated the bands from 609 k-points that symmetry leaves distinct, and misses further points near the edges by about 1 meV. As a check, the sums were repeated with those further points in the interpolation, with other random shifts. That changes the given tables of Seebeck coefficients and conductivities by 2% or less, with a coefficient's size taken as at least 86 μV/K and at most 500.", "The undoped crystal's own electrons and holes change the coefficient by 10 μV/K or more up to 10¹⁹ per cm³ at 900 K, and the second set's often at heavier doping and lower temperature too. Those values hang on the gap, and on giving electrons and holes the same relaxation time.", "The undoped values hang on the gap, and the coefficient above all on the assumption that electrons and holes have the same relaxation time. At 300 and 900 K the two sets disagree even in its sign, so the bands alone don't settle it. At 300 and 600 K they hold only for a perfect crystal, since a real one's defects can outnumber so few carriers.", "The remaining notes are on the crystal's structure and ground state.", "In r²SCAN, a gap as narrow as this crystal's is often half the real one, or less."]}, "run_times": {"this_property": ["r²SCAN+SOC single point with band energies, 7 runs (5 atoms, 243 k-points): from 10 s (bands at 18 k-points) to 46 s (bands at 175 k-points) on 16 vCPUs, summing to 2.1 min.", "Gaussian-process model of a hybrid's correction to the bands, 5 runs: 1 to 2 s each on 4 vCPUs (Intel Xeon), summing to 8 s.", "HSE06+SOC single point with band energies, 4 runs (5 atoms, 48 k-points, light settings): from 31 s to 49 s (both of those: bands at 20 k-points) on 16 vCPUs, summing to 2.8 min.", "HSE06+SOC single point with band energies, 5 runs (5 atoms, 48 k-points, light settings): from 56 s (bands at 38 k-points) to 7.1 min (bands at 215 k-points) on 16 vCPUs (Intel Xeon), summing to 19 min.", "BoltzTraP2, band interpolation and Boltzmann transport, 2 runs (5 atoms, 4 bands): 15 s (641 irreducible k-points) and 17 s (609 irreducible k-points) on 4 vCPUs (AMD EPYC).", "BoltzTraP2, band interpolation and search for valleys (5 atoms, 4 bands, 609 irreducible k-points): 8 s on 4 vCPUs (AMD EPYC).", "Together these used 6.3 vCPU-hours."]}}